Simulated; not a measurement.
{"formula": "Zn2SnGeN4", "space_group": "Pmn2_1", "property": "band gap under pressure", "method": {"name": "r²SCAN, from cells of slightly less and more volume with the shape and atoms relaxed, at 0 K", "program": "dft", "known_error": "In our tests of r²SCAN on nine mostly stiff crystals without moments, the gap's dE/d ln V was on average 1.0 eV from the measured one and its dE/dP 7 meV per GPa, though a soft crystal's error per GPa can be many times that."}, "notes": ["The slopes leave out spin–orbit coupling, which can change them."], "structure": {"cell": {"a": 6.487, "b": 5.702, "c": 5.335}, "sites": [["Zn", "4b", 0.2491, 0.1661, 0], ["Sn", "2a", 0, 0.341, 0.5004], ["Ge", "2a", 0, 0.6719, 0.0016], ["N", "2a", 0, 0.3608, 0.8885], ["N", "2a", 0, 0.674, 0.3506], ["N", "4b", 0.2339, 0.8284, 0.8833]], "relaxed_in": "r²SCAN", "starting_structure": "a calculated one from the Alexandria database"}, "values": {"gap_slope_with_pressure_meV_per_GPa": 26.3, "gap_slope_with_log_volume_eV": -4.44, "least_direct_gap_slope_with_log_volume_eV": -4.44, "hydrostatic_bulk_modulus_GPa": 169}, "ground_state": {"method": "r²SCAN", "program": "dft", "energy_above_hull_meV_per_atom": 11, "band_gap_eV": 1.03, "band_gap_with_spin_orbit_eV": 1.03, "magnetic_order": "none"}, "notes_on_the_results": {"notes": ["With 2% less and more volume (steps of 0.02 in ln V), and the shape and atoms relaxed, the pressure changes by +3.53 and −3.23 GPa, which is a bulk modulus of 169 GPa. Each 1% of volume changes a by 0.32%, b by 0.36% and c by 0.32%.", "The r²SCAN gap changes by +89 meV when squeezed and by −89 meV when stretched, so dE/d ln V is −4.44 eV and dE/dP is 26.3 meV per GPa.", "The gap stays direct, so the least direct gap has nearly the same slope.", "The remaining notes are on the crystal's structure and ground state.", "At its size, the gap in r²SCAN is typically 20 to 40% too narrow, by our tests, and can be under half the real one."]}, "run_times": {"this_property": ["r²SCAN relaxation in a fixed cell, 6 runs (16 atoms, 200 k-points): from 13 s (2 steps) to 68 s (5 steps) on 16 vCPUs (AMD EPYC), summing to 3.7 min.", "r²SCAN single point with band energies, 3 runs (16 atoms, bands at 42 k-points): from 19 s (48 k-points) to 55 s (120 k-points) on 4 vCPUs (AMD EPYC), summing to 1.9 min.", "Together these used 66 vCPU-minutes."]}}